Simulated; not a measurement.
{"formula": "CoPtSi4", "space_group": "P4/mmm", "property": "relaxed structure and formation energy", "method": {"name": "r²SCAN", "program": "dft", "known_error": "On alloys and other crystals with few anions or none in our tests, it missed measured formation enthalpies by 0.05 eV per atom and volumes by 1.5% on average. Its competing phases and elements may have used any of our builds. Put on one zero, their energies agreed within 0.13 meV per atom in nine of ten, but about one magnetic run in fifty ended in another state."}, "notes": ["A learned potential took the relaxation's first steps, and DFT finished it. No distortion of lower symmetry was looked for, except any that an order of spins or orbitals brings, so the crystal may be unstable against one.", "The values with spin–orbit coupling rest on a further run, with no atom moved. All the others leave it out.", "The hull is built from a list of measured and predicted phases of these elements, in the same method. Most of those were relaxed by a learned potential and then loosely by DFT, which in a few left the potential's cell as it was.", "In our tests the cohesive energies of 22 transition metals missed by 0.4 eV per atom on average, and a compound carries its elements' errors in proportion.", "The states at the Fermi level are averaged over about 0.1 eV.", "The formation energy is relative to ferromagnetic fcc Co (lower in r²SCAN than its usual form), fcc Pt and diamond Si.", "r²SCAN puts the magnetic metals Cr, Fe and Co too low in energy beside many of their compounds, so one that has been made can seem unstable, most of all where that element is among its competing phases. In our tests, the formation energies of CoSb, Co₂P, Zr₂Co, HfCo₂, FeGe, FeSi and Cr₃Si lay about 0.1 to 0.2 eV per atom above measured ones, but those of Pt's alloys with Cr or Fe (CrPt₃, FePt, FePt₃ and Fe₃Pt) lay about as far below."], "caution": "Some of these results are doubtful; see the notes after them.", "values": {"formation_energy_eV_per_atom": -0.436, "energy_above_hull_meV_per_atom": 0, "cohesive_energy_eV_per_atom": 5.28, "band_gap_eV": 0.0, "states_at_fermi_level_per_eV_per_atom": 0.2, "unenhanced_sommerfeld_coefficient_mJ_per_K2_per_mol_of_atoms": 0.47, "density_g_per_cm3": 7.2, "volume_Å3_per_atom": 14.08, "magnetic_order": "none", "formation_energy_with_spin_orbit_eV_per_atom": -0.435, "band_gap_with_spin_orbit_eV": 0.0, "states_at_fermi_level_with_spin_orbit_per_eV_per_atom": 0.21, "dimensions_of_bonding": 3, "is_polar": false, "nearest_neighbours_Å": {"Co–Si": 2.31, "Pt–Si": 2.48}, "neighbours": {"Co": "8 Si at 2.31 Å [cube]", "Pt": "8 Si at 2.48 Å [cube]", "Si": "2 Co at 2.31 Å, 2 Pt at 2.48 Å and 5 Si (1 at 2.61 and 4 at 2.70 Å)"}, "shortest_distances_of_other_pairs_Å": {"Co–Co": 3.82, "Pt–Pt": 3.82, "Co–Pt": 3.96}, "lowest_mixture_of_other_formulas": [{"formula": "CoSi2", "space_group": "Fm-3m", "share_of_atoms": 0.5, "formation_energy_eV_per_atom": -0.401, "structure_is_from": "the Materials Project"}, {"formula": "PtSi", "space_group": "Pnma", "share_of_atoms": 0.333, "formation_energy_eV_per_atom": -0.69, "structure_is_from": "the Materials Project"}, {"formula": "Si", "share_of_atoms": 0.167}], "energy_above_that_mixture_meV_per_atom": -5}, "structure": {"cell": {"a": 3.819, "c": 5.794}, "sites": [["Co", "1a", 0, 0, 0], ["Pt", "1d", 0.5, 0.5, 0.5], ["Si", "4i", 0, 0.5, 0.2257]], "relaxed_in": "r²SCAN", "before_relaxation": {"source": "a guess, made by putting other elements into another crystal's structure, and relaxing or resizing it with learned potentials", "space_group": "P4/mmm", "cell": {"a": 3.826, "c": 5.764}, "sites": [["Co", "1a", 0, 0, 0], ["Pt", "1d", 0.5, 0.5, 0.5], ["Si", "4i", 0, 0.5, 0.2245]]}}, "notes_on_the_results": {"notes": ["Another structure of this formula, one built by analogy with a form of CoNiSi₄, in space group R-3m, lies 2 meV per atom above the crystal, which counts as a tie, and has nearly the same volume.", "The relaxed crystal is itself among the listed phases, one built by analogy with a form of CoPtSn₄.", "No lower state came from starting with parallel spins."]}, "run_times": {"relaxation_and_ground_state": ["The learned potential PET-OMat, first guess at the structure, which DFT may not use (6 atoms): 8 s on 4 vCPUs (Intel Xeon).", "r²SCAN single point, 5 runs (6 atoms): from 3 s (384 k-points, light settings) to 7 s (384 k-points, spin-polarised, light settings) on 4 vCPUs (AMD EPYC), summing to 27 s.", "r²SCAN relaxation (6 atoms, 490 k-points, 5 steps): 9 s on 4 vCPUs (AMD EPYC).", "r²SCAN single point with band energies (6 atoms, 500 k-points, bands at 224 k-points): 7 s on 4 vCPUs (AMD EPYC).", "r²SCAN single point with density of states (6 atoms, 216 k-points, 1,728-point k-mesh for the density of states): 11 s on 4 vCPUs (AMD EPYC).", "r²SCAN+SOC single point with density of states (6 atoms, 216 k-points, 1,728-point k-mesh for the density of states): 11 s on 16 vCPUs (AMD EPYC).", "Together these used 7.1 vCPU-minutes."]}}